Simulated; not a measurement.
{"formula": "ZnTeO3", "space_group": "Pnma", "property": "relaxed structure and formation energy", "method": {"name": "r²SCAN", "program": "our DFT code", "known_error": "On oxides and halides in our tests, it missed measured formation enthalpies by 0.07 eV per atom and volumes by 1% on average. Its competing phases and elements may have used any of our builds. Put on one zero, their energies agreed within 0.13 meV per atom in nine of ten, but about one magnetic run in fifty ended in another state."}, "notes": ["A learned potential took the relaxation's first steps, and DFT finished it. No distortion of lower symmetry was looked for, except any that an order of spins or orbitals brings, so the crystal may be unstable against one.", "The values with spin–orbit coupling rest on a further run, with no atom moved. All the others leave it out. In our tests on six compounds, our DFT code and VASP differed by 0.01 eV per atom on average in the coupling's effect on the formation energy.", "The hull is built from a list of measured and predicted phases of these elements, in the same method. Most of those were relaxed by a learned potential and then loosely by DFT, which in a few left the potential's cell as it was.", "A label such as O1 counts that element's sites, in the structure's order.", "The formation energy is relative to hcp Zn, trigonal Te and O₂ molecules.", "The gap in r²SCAN is typically 20 to 30% too narrow, by our tests."], "structure": {"cell": {"a": 5.96, "b": 8.006, "c": 5.821}, "sites": [["Zn", "4a", 0, 0, 0], ["Te", "4c", 0.1195, 0.25, 0.4498], ["O", "4c", 0.4127, 0.25, 0.5773], ["O", "8d", 0.2068, 0.067, 0.2644]], "relaxed_in": "r²SCAN", "before_relaxation": {"source": "a calculated one from the Alexandria database", "space_group": "Pnma", "cell": {"a": 6.074, "b": 8.178, "c": 5.847}, "sites": [["Zn", "4a", 0, 0, 0], ["Te", "4c", 0.1228, 0.25, 0.4462], ["O", "4c", 0.4116, 0.25, 0.5809], ["O", "8d", 0.2119, 0.0687, 0.2602]]}}, "values": {"formation_energy_eV_per_atom": -1.249, "energy_above_hull_meV_per_atom": 78, "cohesive_energy_eV_per_atom": 3.7, "band_gap_eV": 3.43, "gap_is_direct": false, "least_direct_gap_eV": 3.53, "density_g_per_cm3": 5.76, "volume_Å3_per_atom": 13.89, "magnetic_order": "none", "formation_energy_with_spin_orbit_eV_per_atom": -1.239, "band_gap_with_spin_orbit_eV": 3.41, "least_direct_gap_with_spin_orbit_eV": 3.49, "dimensions_of_bonding": 3, "is_polar": false, "nearest_neighbours_Å": {"Te–O": 1.89, "Zn–O": 2.04}, "neighbours": {"Zn": "6 O (2 at 2.04, 2 at 2.12 and 2 at 2.28 Å) [ZnO₆ octahedron, uneven bonds, angles 74 to 106°]", "Te": "3 O (2 at 1.89 and 1 at 1.90 Å) [TeO₃ trigonal pyramid]", "O1": "1 Te at 1.90 Å and 2 Zn at 2.12 Å", "O2": "1 Te at 1.89 Å and 2 Zn at 2.04 and 2.28 Å"}, "lowest_mixture_of_other_formulas": [{"formula": "Zn2Te3O8", "space_group": "C2/c", "share_of_atoms": 0.867, "formation_energy_eV_per_atom": -1.279, "structure_is_from": "the Materials Project"}, {"formula": "ZnO", "space_group": "P6_3mc", "share_of_atoms": 0.133, "formation_energy_eV_per_atom": -1.636, "structure_is_from": "the Materials Project"}], "energy_above_that_mixture_meV_per_atom": 78}, "measured": ["Measured on ZnTeO3 (Pbca): density 5.31 g/cm³ (experimental, not X-ray density).", "Measured on ZnTeO3 (amorphous): formation enthalpy -689.6 kJ/mol.", "Measured on ZnTeO3 (Pbca): formation enthalpy -717.4 kJ/mol (crystalline).", "Measured on ZnTeO3 (Pbca): volume 14.46 Å³/atom (diffraction)."], "notes_on_the_results": {"notes": ["Through its 6 O, Zn shares edges with 2 Te, and corners with 6 Zn (Zn–O–Zn 142 to 148°) and 2 Te. Through its 3 O, Te shares edges with 2 Zn, and corners with 2 Zn.", "Another structure of this formula, a measured one (COD 1528556) in space group Pbca, lies 78 meV per atom below the crystal. That structure has a formation energy of −1.327 eV per atom and 14.4 Å³ per atom, and is listed with 40 atoms in its primitive cell. On its own mesh of k-points, that structure's gap is 4.0 eV in r²SCAN.", "No moments survive from a start with parallel spins.", "The band gap is indirect, from Γ to the zone-boundary point k = (0, 0.5, 0.5). The least direct gap lies at Γ. Here k is in the reciprocal axes of the conventional cell."]}, "run_times": {"relaxation_and_ground_state": ["The learned potential PET-MAD, first guess at the structure, which DFT may not use (20 atoms): 11 s on 4 vCPUs (AMD EPYC).", "Our DFT code, r²SCAN single point, 3 runs (20 atoms): from 5 s (24 k-points) to 31 s (150 k-points) on 4 vCPUs, summing to 49 s.", "Our DFT code, r²SCAN relaxation (20 atoms, 36 k-points, 6 steps): 14 s on 4 vCPUs (Intel Xeon).", "Our DFT code, r²SCAN single point with band energies, 2 runs (20 atoms, 36 k-points): 10 s (bands at 35 k-points) and 18 s (bands at 73 k-points) on 16 vCPUs (Intel Xeon).", "Our DFT code, r²SCAN+SOC single point with band energies (20 atoms, 24 k-points, bands at 12 k-points): 18 s on 16 vCPUs (Intel Xeon).", "Together these used 17 vCPU-minutes."]}}